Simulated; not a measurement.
{"formula": "ZrIr", "space_group": "Pm-3m", "property": "a calculation that gave no result", "of": "relaxed structure and ground state", "method": {"name": "LAK", "program": "VASP 6.6.1", "in_general": "The crystal is relaxed with density functional theory in VASP, a plane-wave PAW code, using LAK, a meta-GGA functional, with spin. DFT starts from a learned potential's guess (PET-MAD or PET-OMat) where that lies near the starting structure, and from the starting structure too where the guess goes far. A few collinear magnetic orders are tried wherever a moment survives, and the relaxation keeps the starting symmetry unless such an order lowers it. All this is at 0 K, for perfectly ordered crystals, without zero-point energy, spin–orbit coupling, a Hubbard U or long-range dispersion forces. VASP gives the energies, forces and stresses, and our own optimiser moves the atoms and the cell, with the stress corrected for the finite cutoff."}, "notes": ["Its times may leave out other runs that it had begun."], "structure": {"relaxed_in": null, "starting_structure": "a calculated one from the Materials Project", "before_relaxation": {"space_group": "Pm-3m", "cell": {"a": 3.317}, "sites": [["Zr", "1a", 0, 0, 0], ["Ir", "1b", 0.5, 0.5, 0.5]]}}, "notes_on_the_results": {"notes": ["The electrons settled in another state when the bands were calculated."]}, "run_times": {"this_calculation": ["The learned potential PET-MAD, first guess at the structure, which DFT may not use (2 atoms): 11 s on 4 vCPUs (Intel Xeon).", "VASP, LAK single point, 17 runs (light settings): from 25 s (2 atoms, 11×11×11 k-mesh) to 30 min (8 atoms, 256 k-points, spin-polarised) on 4 vCPUs (AMD EPYC), summing to 1.9 h.", "The learned potential PET-OMat, finite-difference Hessian to precondition DFT's relaxation, 18 runs: from 7 s to 14 s (both of those: 4 atoms) on 4 vCPUs (AMD EPYC), summing to 3.0 min.", "VASP, LAK relaxation, 6 runs (2 atoms, 3 steps): from 70 s (1,372 k-points) to 8.8 min (1,372 k-points, spin-polarised) on 4 vCPUs (AMD EPYC), summing to 27 min.", "VASP, LAK relaxation, 13 runs (spin-polarised): from 1.8 min (4 atoms, 250 k-points, 3 steps) to 20 min (4 atoms, 294 k-points, 12 steps) on 16 vCPUs, summing to 75 min.", "VASP, LAK single point with band energies, 3 runs (2 atoms, 2,916 k-points, bands at 118 k-points, spin-polarised): 3.8 to 4.8 min each on 4 vCPUs (AMD EPYC), summing to 12 min.", "Together these used 31 vCPU-hours."]}}